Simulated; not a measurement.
{"series": "Selective deposition: a molecule's loss from a layer of hexyne [3-hexyne] on each surface, by heat", "what_changes": "the surface", "about": "These values are gathered from the members' own records, and the series may have further members that aren't given here. A pair of members is compared in the methods that have both. The methods disagree on it if two put it in opposite orders, each by more than any stated margin, and it's otherwise too close to tell if one is within that margin. Signs are counted likewise. A percentage is null where the mean size is within the margin. Agreement between methods doesn't show that they're right.", "quantities": [{"quantity": "the energy of the fastest reaction's top, from the reactants, in eV", "methods_and_checks": ["Each member is the first loss from one small, full layer, of a molecule from its better-held half (or of the nearest pairs, for a disulfide). A molecule's going back as it came is left out of the losses by heat. Which sorts were searched depends on what lies near those molecules, such as a proton of the face's, so a difference between members may be their packings' doing. A lower path, or another reaction altogether, may exist. Plane-wave PAW DFT on slabs in the DFT code. Learned potentials proposed the structures, r²SCAN+rVV10 converged them, and any other method is a single point on those. Energies have no zero-point terms. The fastest of the searched reactions is taken for each member, by transition-state theory at 250 °C and 10 Pa, so its sort can change along the series. No rate can exceed the gas's collisions with a site. A star marks what is bound to the surface, and an amorphous face is one small patch, whose sites may not be typical. A product can fall back until its by-product leaves, or until a further step uses it up, which is assumed to take a second. An H atom that splits off an arriving molecule on a metal is assumed not to return. This method's transition states missed our check against measurements: r²SCAN+rVV10 put 18 of 19, mostly of small molecules on silicon and metals, lower against the gas than experiments do, and was off by 0.38 eV on average (76% of their mean size, or 3.7 decades in a rate at 250 °C), and rev-vdW-DF2 by 0.30 eV (59%). A second check judged r²SCAN+rVV10's mean errors by pass marks that we fixed beforehand. Its measurements are mostly of small molecules, and its desorptions mostly of weakly bound ones, near 200 K. The 55 free-energy barriers to desorption from metals were 22% off, mostly too high, which passes, but is no better than guessing one value for all (rev-vdW-DF2 was 30% off, mostly too low, and misses). Without Au and Ag r²SCAN+rVV10's error is 32%, which would miss. The 31 on bare oxides and graphite were 18% off, which passes (rev-vdW-DF2 was 29% off, and misses). The 20 prefactors of desorption were 1.5 decades off, mostly too high, which only just passes, but is no better than guessing one value for all. The 16 free-energy barriers to a first reaction on metals were 26% off, mostly too low, which misses (rev-vdW-DF2 was 26% off, mostly too low, and misses). The 14 free-energy barriers to a layer's decomposition on metals were 51% off, mostly too high, which misses, and is no better than guessing one value for all (rev-vdW-DF2 was 50% off, and misses). The worst was four times too high, in a perfect layer that left its fragments no free site, and 3 more layers gave no value. The 10 chances that a precursor reacts at a collision were 4.2 decades off, too high in 8, which misses, and is no better than guessing one value for all (rev-vdW-DF2 was 4.0 decades off, too high in 8, and misses). About half of those references are our estimates from the dose that saturates a face, whereas the calculation is for its best site. The 12 chances that H₂ or CH₄ reacts at a collision with a metal were 1.6 decades off, too high in 12, which passes (rev-vdW-DF2 was 1.0 decades off, too high in 10, and passes). The 43 full layers' densities were 27% off, which misses. On metals the outcome was right for 42 of 43 molecules that react on heating, and 18 of 27 that leave whole, which misses. Another 5 of its slowest cases hadn't ended. No rate was checked for a precursor of Mo, Ru or Hf, on a native oxide, or for any precursor on a layer. These are calculated steps on ideal slabs, and no forecast of whether or where a film grows, even where the methods agree. A rule that we built on such steps called 22 of 50 published cases of selective deposition rightly (44%), where always saying “no selectivity” gets 25."], "members": [{"member": "Cu₂O(100) with 5.6 bridging OH per nm² (a model of copper's native oxide)", "note": "C₆H₁₁O* + H* → C₆H₁₂O. In r²SCAN+rVV10 its products lie 1.48 eV above that top, which can matter more to its rate. The C₆H₁₂O that leaves is the enol. The ketone wasn't searched, and may leave sooner.", "r²SCAN+rVV10": 1.47, "rev-vdW-DF2": 1.42, "optB88-vdW": 1.44, "HSE06-D3(BJ)": 1.59}, {"member": "amorphous HfO₂ with 6.7 OH per nm²", "note": "C₆H₁₁O* + H* → C₆H₁₂O. In r²SCAN+rVV10 its products lie 1.10 eV above that top, which can matter more to its rate. The C₆H₁₂O that leaves is the enol. The ketone wasn't searched, and may leave sooner.", "rev-vdW-DF2": 0.58, "HSE06-D3(BJ)": 0.67, "ωB97M-V": 0.64}, {"member": "amorphous MoO₃ with 4.1 OH per nm² (a model of molybdenum's native oxide)", "note": "C₆H₁₁O* + H* → C₆H₁₂O. In r²SCAN+rVV10 its products lie 1.41 eV above that top, which can matter more to its rate. D3's coefficients for Mo switch near these structures, by a step of about 0.17 eV for each such atom, so HSE06-D3(BJ)'s values are less sure. The step C₆H₁₁O* + H* → C₆H₁₂O uses up a cell's 2 remaining acidic H, so by itself it can take at most 2 of its 4 molecules, and only thins the layer. The layer is crowded, in that its weakest molecule gains 0.3 eV less than a lone one in r²SCAN+rVV10. Any one molecule's loss can relieve that, so a fast loss may only thin the layer. The C₆H₁₂O that leaves is the enol. The ketone wasn't searched, and may leave sooner.", "r²SCAN+rVV10": 1.31, "rev-vdW-DF2": 1.2, "optB88-vdW": 1.27, "HSE06-D3(BJ)": 1.33}, {"member": "amorphous Ta₂O₅ with 4.7 OH per nm²", "note": "C₆H₁₁O* + H* → C₆H₁₂O. In r²SCAN+rVV10 its products lie 0.88 eV above that top, which can matter more to its rate. The step C₆H₁₁O* + H* → C₆H₁₂O uses up a cell's 2 remaining acidic H, so by itself it can take at most 2 of its 4 molecules, and only thins the layer. The C₆H₁₂O that leaves is the enol. The ketone wasn't searched, and may leave sooner.", "r²SCAN+rVV10": 0.67, "rev-vdW-DF2": 0.64, "optB88-vdW": 0.67, "HSE06-D3(BJ)": 0.71, "ωB97M-V": 0.74}, {"member": "amorphous TiO₂ with 4.1 OH per nm²", "note": "C₆H₁₁O* + H* → C₆H₁₂O. In r²SCAN+rVV10 its products lie 1.27 eV above that top, which can matter more to its rate. The step C₆H₁₁O* + H* → C₆H₁₂O uses up a cell's 2 remaining acidic H, so by itself it can take at most 2 of its 4 molecules, and only thins the layer. The layer is crowded, in that its weakest molecule gains 0.5 eV less than a lone one in r²SCAN+rVV10. Any one molecule's loss can relieve that, so a fast loss may only thin the layer. The C₆H₁₂O that leaves is the enol. The ketone wasn't searched, and may leave sooner.", "r²SCAN+rVV10": 0.81, "rev-vdW-DF2": 0.79, "optB88-vdW": 0.78, "HSE06-D3(BJ)": 0.95, "ωB97M-V": 0.87}, {"member": "amorphous WO₃ with 4.1 OH per nm² (a model of tungsten's native oxide)", "note": "C₆H₁₁O* + H* → C₆H₁₂O. In r²SCAN+rVV10 its products lie 0.26 eV above that top, which can matter more to its rate. D3's coefficients for W switch near these structures, by a step of about 0.13 eV for each such atom, so HSE06-D3(BJ)'s values are less sure. The step C₆H₁₁O* + H* → C₆H₁₂O uses up a cell's 2 remaining acidic H, so by itself it can take at most 2 of its 4 molecules, and only thins the layer. The layer is crowded, in that its weakest molecule gains 0.4 eV less than a lone one in r²SCAN+rVV10. Any one molecule's loss can relieve that, so a fast loss may only thin the layer. The C₆H₁₂O that leaves is the enol. The ketone wasn't searched, and may leave sooner.", "r²SCAN+rVV10": 1.87, "rev-vdW-DF2": 1.74, "optB88-vdW": 1.76, "HSE06-D3(BJ)": 1.94}, {"member": "hydroxylated monoclinic ZrO₂(-111), with 4.5 bridging OH per nm²", "note": "C₆H₁₁O* + H* → C₆H₁₂O. In r²SCAN+rVV10 its products lie 1.07 eV above that top, which can matter more to its rate. The step C₆H₁₁O* + H* → C₆H₁₂O uses up a cell's 2 remaining acidic H, so by itself it can take at most 2 of its 4 molecules, and only thins the layer. The C₆H₁₂O that leaves is the enol. The ketone wasn't searched, and may leave sooner.", "r²SCAN+rVV10": 1.27, "rev-vdW-DF2": 1.11, "optB88-vdW": 1.13, "HSE06-D3(BJ)": 1.29, "ωB97M-V": 1.37}, {"member": "wurtzite CoO(0001) with 5.7 bridging OH per nm² (a model of cobalt's native oxide)", "note": "C₆H₁₁O* + H* → C₆H₁₂O. Its saddle is very loose, or another motion's. In r²SCAN+rVV10 its products lie 0.81 eV above that top, which can matter more to its rate. The C₆H₁₂O that leaves is the enol. The ketone wasn't searched, and may leave sooner. On the cobalt oxide, rev-vdW-DF2 and optB88-vdW nearly close the slab's gap (to 0.1 and 0.2 eV, against 0.9 in r²SCAN+rVV10 and 2.6 in HSE06-D3(BJ)), so their values there deserve less trust. For two layers' loss by heat they put the products 0.4 to 1.1 eV (18 to 36%) below r²SCAN+rVV10's, where HSE06-D3(BJ) put them 0.3 eV above.", "r²SCAN+rVV10": 1.92, "rev-vdW-DF2": 1.56, "optB88-vdW": 1.6, "HSE06-D3(BJ)": 2.09}]}, {"quantity": "the fastest reaction's effective free-energy barrier G at 250 °C, in eV, such that its rate for a site is (kT/h) exp(−G/kT)", "methods_and_checks": ["Each member is the first loss from one small, full layer, of a molecule from its better-held half (or of the nearest pairs, for a disulfide). A molecule's going back as it came is left out of the losses by heat. Which sorts were searched depends on what lies near those molecules, such as a proton of the face's, so a difference between members may be their packings' doing. A lower path, or another reaction altogether, may exist. Plane-wave PAW DFT on slabs in the DFT code. Learned potentials proposed the structures, r²SCAN+rVV10 converged them, and any other method is a single point on those. Energies have no zero-point terms. The fastest of the searched reactions is taken for each member, by transition-state theory at 250 °C and 10 Pa, so its sort can change along the series. No rate can exceed the gas's collisions with a site. A star marks what is bound to the surface, and an amorphous face is one small patch, whose sites may not be typical. A product can fall back until its by-product leaves, or until a further step uses it up, which is assumed to take a second. An H atom that splits off an arriving molecule on a metal is assumed not to return. This method's transition states missed our check against measurements: r²SCAN+rVV10 put 18 of 19, mostly of small molecules on silicon and metals, lower against the gas than experiments do, and was off by 0.38 eV on average (76% of their mean size, or 3.7 decades in a rate at 250 °C), and rev-vdW-DF2 by 0.30 eV (59%). A second check judged r²SCAN+rVV10's mean errors by pass marks that we fixed beforehand. Its measurements are mostly of small molecules, and its desorptions mostly of weakly bound ones, near 200 K. The 55 free-energy barriers to desorption from metals were 22% off, mostly too high, which passes, but is no better than guessing one value for all (rev-vdW-DF2 was 30% off, mostly too low, and misses). Without Au and Ag r²SCAN+rVV10's error is 32%, which would miss. The 31 on bare oxides and graphite were 18% off, which passes (rev-vdW-DF2 was 29% off, and misses). The 20 prefactors of desorption were 1.5 decades off, mostly too high, which only just passes, but is no better than guessing one value for all. The 16 free-energy barriers to a first reaction on metals were 26% off, mostly too low, which misses (rev-vdW-DF2 was 26% off, mostly too low, and misses). The 14 free-energy barriers to a layer's decomposition on metals were 51% off, mostly too high, which misses, and is no better than guessing one value for all (rev-vdW-DF2 was 50% off, and misses). The worst was four times too high, in a perfect layer that left its fragments no free site, and 3 more layers gave no value. The 10 chances that a precursor reacts at a collision were 4.2 decades off, too high in 8, which misses, and is no better than guessing one value for all (rev-vdW-DF2 was 4.0 decades off, too high in 8, and misses). About half of those references are our estimates from the dose that saturates a face, whereas the calculation is for its best site. The 12 chances that H₂ or CH₄ reacts at a collision with a metal were 1.6 decades off, too high in 12, which passes (rev-vdW-DF2 was 1.0 decades off, too high in 10, and passes). The 43 full layers' densities were 27% off, which misses. On metals the outcome was right for 42 of 43 molecules that react on heating, and 18 of 27 that leave whole, which misses. Another 5 of its slowest cases hadn't ended. No rate was checked for a precursor of Mo, Ru or Hf, on a native oxide, or for any precursor on a layer. These are calculated steps on ideal slabs, and no forecast of whether or where a film grows, even where the methods agree. A rule that we built on such steps called 22 of 50 published cases of selective deposition rightly (44%), where always saying “no selectivity” gets 25."], "members": [{"member": "Cu₂O(100) with 5.6 bridging OH per nm² (a model of copper's native oxide)", "note": "C₆H₁₁O* + H* → C₆H₁₂O. In r²SCAN+rVV10 its products lie 1.48 eV above that top, which can matter more to its rate. In r²SCAN+rVV10 that rate is 10^-8.5 s⁻¹. The C₆H₁₂O that leaves is the enol. The ketone wasn't searched, and may leave sooner.", "r²SCAN+rVV10": 2.23, "rev-vdW-DF2": 1.9, "optB88-vdW": 2.24, "HSE06-D3(BJ)": 2.4}, {"member": "amorphous HfO₂ with 6.7 OH per nm²", "note": "C₆H₁₁O* + H* → C₆H₁₂O. In r²SCAN+rVV10 its products lie 1.10 eV above that top, which can matter more to its rate. In r²SCAN+rVV10 that rate is 10^3.0 s⁻¹. The C₆H₁₂O that leaves is the enol. The ketone wasn't searched, and may leave sooner.", "rev-vdW-DF2": 0.79, "optB88-vdW": 1.08, "HSE06-D3(BJ)": 1.16, "ωB97M-V": 1.04}, {"member": "amorphous MoO₃ with 4.1 OH per nm² (a model of molybdenum's native oxide)", "note": "C₆H₁₁O* + H* → C₆H₁₂O. In r²SCAN+rVV10 its products lie 1.41 eV above that top, which can matter more to its rate. In r²SCAN+rVV10 that rate is 10^-6.3 s⁻¹. D3's coefficients for Mo switch near these structures, by a step of about 0.17 eV for each such atom, so HSE06-D3(BJ)'s values are less sure. The step C₆H₁₁O* + H* → C₆H₁₂O uses up a cell's 2 remaining acidic H, so by itself it can take at most 2 of its 4 molecules, and only thins the layer. The layer is crowded, in that its weakest molecule gains 0.3 eV less than a lone one in r²SCAN+rVV10. Any one molecule's loss can relieve that, so a fast loss may only thin the layer. The C₆H₁₂O that leaves is the enol. The ketone wasn't searched, and may leave sooner.", "r²SCAN+rVV10": 2.01, "rev-vdW-DF2": 1.76, "optB88-vdW": 2.18, "HSE06-D3(BJ)": 1.81}, {"member": "amorphous Ta₂O₅ with 4.7 OH per nm²", "note": "C₆H₁₁O* + H* → C₆H₁₂O. In r²SCAN+rVV10 its products lie 0.88 eV above that top, which can matter more to its rate. In r²SCAN+rVV10 that rate is 10^4.3 s⁻¹. The step C₆H₁₁O* + H* → C₆H₁₂O uses up a cell's 2 remaining acidic H, so by itself it can take at most 2 of its 4 molecules, and only thins the layer. The C₆H₁₂O that leaves is the enol. The ketone wasn't searched, and may leave sooner.", "r²SCAN+rVV10": 0.91, "rev-vdW-DF2": 0.74, "optB88-vdW": 1.03, "HSE06-D3(BJ)": 0.98, "ωB97M-V": 1.0}, {"member": "amorphous TiO₂ with 4.1 OH per nm²", "note": "C₆H₁₁O* + H* → C₆H₁₂O. In r²SCAN+rVV10 its products lie 1.27 eV above that top, which can matter more to its rate. In r²SCAN+rVV10 that rate is 10^-0.1 s⁻¹. The step C₆H₁₁O* + H* → C₆H₁₂O uses up a cell's 2 remaining acidic H, so by itself it can take at most 2 of its 4 molecules, and only thins the layer. The layer is crowded, in that its weakest molecule gains 0.5 eV less than a lone one in r²SCAN+rVV10. Any one molecule's loss can relieve that, so a fast loss may only thin the layer. The C₆H₁₂O that leaves is the enol. The ketone wasn't searched, and may leave sooner.", "r²SCAN+rVV10": 1.36, "rev-vdW-DF2": 1.22, "optB88-vdW": 1.58, "HSE06-D3(BJ)": 1.52, "ωB97M-V": 1.5}, {"member": "amorphous WO₃ with 4.1 OH per nm² (a model of tungsten's native oxide)", "note": "C₆H₁₁O* + H* → C₆H₁₂O. In r²SCAN+rVV10 its products lie 0.26 eV above that top, which can matter more to its rate. In r²SCAN+rVV10 that rate is 10^-4.2 s⁻¹. D3's coefficients for W switch near these structures, by a step of about 0.13 eV for each such atom, so HSE06-D3(BJ)'s values are less sure. The step C₆H₁₁O* + H* → C₆H₁₂O uses up a cell's 2 remaining acidic H, so by itself it can take at most 2 of its 4 molecules, and only thins the layer. The layer is crowded, in that its weakest molecule gains 0.4 eV less than a lone one in r²SCAN+rVV10. Any one molecule's loss can relieve that, so a fast loss may only thin the layer. The C₆H₁₂O that leaves is the enol. The ketone wasn't searched, and may leave sooner.", "r²SCAN+rVV10": 1.79, "rev-vdW-DF2": 1.67, "optB88-vdW": 1.69, "HSE06-D3(BJ)": 1.87}, {"member": "hydroxylated monoclinic ZrO₂(-111), with 4.5 bridging OH per nm²", "note": "C₆H₁₁O* + H* → C₆H₁₂O. In r²SCAN+rVV10 its products lie 1.07 eV above that top, which can matter more to its rate. In r²SCAN+rVV10 that rate is 10^-2.7 s⁻¹. The step C₆H₁₁O* + H* → C₆H₁₂O uses up a cell's 2 remaining acidic H, so by itself it can take at most 2 of its 4 molecules, and only thins the layer. The C₆H₁₂O that leaves is the enol. The ketone wasn't searched, and may leave sooner.", "r²SCAN+rVV10": 1.63, "rev-vdW-DF2": 1.28, "optB88-vdW": 1.61, "HSE06-D3(BJ)": 1.61, "ωB97M-V": 1.85}, {"member": "wurtzite CoO(0001) with 5.7 bridging OH per nm² (a model of cobalt's native oxide)", "note": "C₆H₁₁O* + H* → C₆H₁₂O. Its saddle is very loose, or another motion's. In r²SCAN+rVV10 its products lie 0.81 eV above that top, which can matter more to its rate. In r²SCAN+rVV10 that rate is 10^-6.0 s⁻¹. The C₆H₁₂O that leaves is the enol. The ketone wasn't searched, and may leave sooner. On the cobalt oxide, rev-vdW-DF2 and optB88-vdW nearly close the slab's gap (to 0.1 and 0.2 eV, against 0.9 in r²SCAN+rVV10 and 2.6 in HSE06-D3(BJ)), so their values there deserve less trust. For two layers' loss by heat they put the products 0.4 to 1.1 eV (18 to 36%) below r²SCAN+rVV10's, where HSE06-D3(BJ) put them 0.3 eV above.", "r²SCAN+rVV10": 1.98, "rev-vdW-DF2": 1.49, "optB88-vdW": 1.66, "HSE06-D3(BJ)": 2.07}]}]}